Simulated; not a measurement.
{"formula": "PrNiGe2", "space_group": "Cmcm", "property": "orbital make-up of the electronic states", "method": {"name": "r²SCAN, with Löwdin's projections of the states", "program": "our DFT code", "known_error": "In our tests on 61 crystals, our DFT code and VASP agreed within 0.05 eV on a centre and 1 point on a share nine times in ten, but another choice of orbitals often changes a share by 10 to 60% of itself, and typically moves a centre by 0.1 eV, or by 0.3 for an early metal's d and 0.7 for a metal's p."}, "notes": ["Our DFT code projects the states on free atoms' orbitals, made orthogonal by Löwdin's method, and our own script averages over energy, so counts and shares are approximate.", "A shell's centre is the mean energy of the middle 80% of its filled states, over all its element's atoms, and its marks are the means around their 10% and 90% points. Its count includes its share of the bonds, so a formally empty shell has one too.", "Energies are from the Fermi level, and states are counted down to −12 eV, or −17 for Pr 5d, Ge 4s and Ge 4p. A shell may have gaps between its marks, so its centre is a mean and needn't be a level. Weight in a distant band can pull a mark far out, and the centre too.", "Densities of states are of both spins, and are converged to about 5%, except beside narrow peaks and in dips. Those at the Fermi level are averaged over about 0.1 eV, so beside a steep edge they take in its tail.", "The rest of the states lies in shells that aren't named, such as most elements' outer s, or in no orbital, as between the atoms. Most metals' empty p shells aren't projected on, so their neighbours' counts and shares take in part of that weight.", "The d shell of Pr is wide enough to take in part of the neighbours' states, so its weight in the filled states and at the Fermi level can be too high.", "The remaining notes are on the crystal's structure and ground state.", "Pr is calculated as trivalent, with its 4f electrons held in the core, so their moment and levels are left out. Its PAW file is pslibrary's, regenerated with an added f projector that was set by agreement with VASP."], "structure": {"cell": {"a": 4.27, "b": 16.732, "c": 4.214}, "sites": [["Pr", "4c", 0, 0.1083, 0.25], ["Ni", "4c", 0, 0.3172, 0.25], ["Ge", "4c", 0, 0.4568, 0.25], ["Ge", "4c", 0, 0.7497, 0.25]], "relaxed_in": "r²SCAN", "starting_structure": "a calculated one from the Materials Project"}, "values": {"filled_shells": {"Pr 5d": {"electrons_per_atom": 2.3, "centre_eV": -2.66, "lower_mark_eV": -8.3, "upper_mark_eV": -0.5}, "Ni 3d": {"electrons_per_atom": 8.9, "centre_eV": -2.23, "lower_mark_eV": -3.6, "upper_mark_eV": -1.1}, "Ge 4s": {"electrons_per_atom": 1.4, "centre_eV": -8.96, "lower_mark_eV": -10.9, "upper_mark_eV": -4.5}, "Ge 4p": {"electrons_per_atom": 2.8, "centre_eV": -3.23, "lower_mark_eV": -6.9, "upper_mark_eV": -0.9}}, "states_at_the_fermi_level_per_eV_per_atom": 0.43, "mean_states_per_eV_per_atom_in_ranges_from_the_fermi_level": {"−1.5 to 0 eV": 0.61, "−0.3 to 0 eV": 0.44, "0 to 0.3 eV": 0.37, "0 to 1.5 eV": 0.31}, "shares_at_the_fermi_level_percent": {"Ni 3d": 31, "Pr 5d": 30, "Ge 4p": 28, "Ge 4s": 6, "the rest": 5}, "states_at_the_fermi_level_per_eV_per_atom_of_its_element": {"Pr 5d": 0.51, "Ni 3d": 0.53, "Ge 4s": 0.049, "Ge 4p": 0.24}}, "ground_state": {"method": "r²SCAN", "program": "our DFT code", "energy_above_hull_meV_per_atom": 0, "magnetic_order_without_4f_moments": "none"}, "notes_on_the_results": {"notes": ["Within 1.5 eV of the Fermi level the density of states, per eV and atom and averaged over about 0.1 eV, is highest (1.00) at the lower end of that range. Within 1.5 eV of the Fermi level it is lowest (0.25) at +0.65 eV."]}, "run_times": {"this_property": ["Our DFT code, r²SCAN single point with density of states (8 atoms, 9×9×9 k-mesh, 16×16×16 k-mesh for the density of states): 33 s on 16 vCPUs (AMD EPYC)."]}}